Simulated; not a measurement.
{"formula": "V4Ru5Ir", "space_group": "C2/m", "property": "orbital make-up of the electronic states", "method": {"name": "r²SCAN, with Löwdin's projections of the states", "program": "our DFT code", "known_error": "In our tests on 61 crystals, our DFT code and VASP agreed within 0.05 eV on a centre and 1 point on a share nine times in ten, but another choice of orbitals often changes a share by 10 to 60% of itself, and typically moves a centre by 0.1 eV, or by 0.3 for an early metal's d and 0.7 for a metal's p."}, "notes": ["Our DFT code projects the states on free atoms' orbitals, made orthogonal by Löwdin's method, and our own script averages over energy, so counts and shares are approximate.", "A shell's centre is the mean energy of the middle 80% of its filled states, over all its element's atoms, and its marks are the means around their 10% and 90% points. Its count includes its share of the bonds, so a formally empty shell has one too.", "Energies are from the Fermi level, and states are counted down to −12 eV, or −17 for V 3d. A shell may have gaps between its marks, so its centre is a mean and needn't be a level. Weight in a distant band can pull a mark far out, and the centre too.", "Densities of states are of both spins, and are converged to about 5%, except beside narrow peaks and in dips. Those at the Fermi level are averaged over about 0.1 eV, so beside a steep edge they take in its tail.", "The rest of the states lies in shells that aren't named, such as most elements' outer s, or in no orbital, as between the atoms. Most metals' empty p shells aren't projected on, so their neighbours' counts and shares take in part of that weight.", "These states are calculated without spin–orbit coupling, which would split Ir 5d."], "values": {"filled_shells": {"V 3d": {"electrons_per_atom": 3.8, "centre_eV": -2.71, "lower_mark_eV": -5.1, "upper_mark_eV": -0.7}, "Ru 4d": {"electrons_per_atom": 7.3, "centre_eV": -3.24, "lower_mark_eV": -5.3, "upper_mark_eV": -1.1}, "Ir 5d": {"electrons_per_atom": 7.9, "centre_eV": -3.8, "lower_mark_eV": -5.6, "upper_mark_eV": -1.3}}, "states_at_the_fermi_level_per_eV_per_atom": 0.65, "mean_states_per_eV_per_atom_in_ranges_from_the_fermi_level": {"−1.5 to 0 eV": 0.79, "−0.3 to 0 eV": 0.47, "0 to 0.3 eV": 0.89, "0 to 1.5 eV": 1.45}, "shares_at_the_fermi_level_percent": {"V 3d": 51, "Ru 4d": 34, "Ir 5d": 6, "the rest": 9}, "states_at_the_fermi_level_per_eV_per_atom_of_its_element": {"V 3d": 0.83, "Ru 4d": 0.44, "Ir 5d": 0.36}}, "structure": {"cell": {"a": 13.705, "b": 3.993, "c": 5.266, "beta": 110.26}, "sites": [["V", "4i", 0.1981, 0, 0.6375], ["V", "4i", 0.4128, 0, 0.1507], ["Ru", "2a", 0, 0, 0], ["Ru", "4i", 0.2079, 0, 0.1286], ["Ru", "4i", 0.3861, 0, 0.6449], ["Ir", "2c", 0, 0, 0.5]], "relaxed_in": "r²SCAN", "starting_structure": "a calculated one from the Alexandria database"}, "ground_state": {"method": "r²SCAN", "program": "our DFT code", "energy_above_hull_meV_per_atom": 33, "magnetic_order": "none"}, "notes_on_the_results": {"notes": ["Within 1.5 eV of the Fermi level the density of states, per eV and atom and averaged over about 0.1 eV, is highest (1.77) at +1.35 eV. Within 1.5 eV of the Fermi level it is lowest (0.42) at −0.25 eV."]}, "run_times": {"this_property": ["Our DFT code, r²SCAN single point with density of states (10 atoms, 567 k-points, 3,757-point k-mesh for the density of states): 59 s on 16 vCPUs (AMD EPYC)."]}}